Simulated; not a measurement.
{"formula": "Mg3HfCo8", "space_group": "R3m", "property": "electric field gradients and quadrupole couplings", "method": {"name": "r²SCAN", "program": "dft", "known_error": "In our tests on 74 crystals, none a known magnet or with a U, 83 quadrupole couplings lay typically 10% from the measured ones, but small ones can be far off, and in four salts with nearly degenerate d orbitals Fe's Mössbauer splittings were mostly 1.6 to 3 times too large."}, "notes": ["The gradients are for atoms at rest. Vzz is the tensor's principal value of largest size. A coupling is the size of eQVzz/h, for the isotope's tabulated quadrupole moment Q (Stone, IAEA, INDC(NDS)-0833, 2021). A site's number counts its element's sites in the structure's order.", "Spin–orbit coupling is left out, which can move the gradients at and beside Hf. In our tests it moved some heavy elements' by next to nothing, and Bi's in Bi₂Se₃ by over half.", "The gradients are those of the magnetic state, whose order, uneven filling of the orbitals or slight distortion can give a site a gradient or an asymmetry that the structure's symmetry forbids. Where it makes a site's atoms differ, the largest is given. An NQR line leaves out the hyperfine field of that order, which would split it.", "The remaining notes are on the crystal's structure and ground state.", "r²SCAN puts the magnetic metals Cr, Fe and Co too low in energy beside many of their compounds, so one that has been made can seem unstable, most of all where that element is among its competing phases.", "r²SCAN can give a metal moments that are too large, or that the real one lacks, and can choose the wrong order."], "caution": "Some of these results are doubtful; see the notes after them.", "structure": {"cell": {"a": 4.847, "c": 23.604}, "sites": [["Mg", "3a", 0, 0, 0], ["Mg", "3a", 0, 0, 0.1232], ["Mg", "3a", 0, 0, 0.4948], ["Hf", "3a", 0, 0, 0.622], ["Co", "3a", 0, 0, 0.3103], ["Co", "3a", 0, 0, 0.8091], ["Co", "9b", 0.1668, 0.8332, 0.8934], ["Co", "9b", 0.1668, 0.8332, 0.3927]], "relaxed_in": "r²SCAN", "starting_structure": "a guess, made by putting other elements into a known structure and scaling its cell"}, "values": {"sites": {"Mg1": {"Vzz_1e21_V_per_m2": 0.5, "asymmetry": 0.0, "isotope": "25Mg", "quadrupole_coupling_size_MHz": 2.41, "highest_NQR_line_MHz": 0.722}, "Mg2": {"Vzz_1e21_V_per_m2": 0.13, "asymmetry": 0.0, "isotope": "25Mg", "quadrupole_coupling_size_MHz": 0.631, "highest_NQR_line_MHz": 0.189}, "Mg3": {"Vzz_1e21_V_per_m2": -0.41, "asymmetry": 0.0, "isotope": "25Mg", "quadrupole_coupling_size_MHz": 1.95, "highest_NQR_line_MHz": 0.585}, "Hf": {"Vzz_1e21_V_per_m2": -2.51, "asymmetry": 0.0, "isotope": "177Hf", "quadrupole_coupling_size_MHz": 205, "highest_NQR_line_MHz": 43.8}, "Co1": {"Vzz_1e21_V_per_m2": -1.92, "asymmetry": 0.0, "Vzz_axis": "along c", "isotope": "59Co", "quadrupole_coupling_size_MHz": 19.5, "highest_NQR_line_MHz": 4.19}, "Co2": {"Vzz_1e21_V_per_m2": -0.97, "asymmetry": 0.0, "Vzz_axis": "along c", "isotope": "59Co", "quadrupole_coupling_size_MHz": 9.85, "highest_NQR_line_MHz": 2.11}, "Co3": {"Vzz_1e21_V_per_m2": 2.83, "asymmetry": 0.71, "Vzz_axis": "at 64° to its shortest bond (to Co)", "isotope": "59Co", "quadrupole_coupling_size_MHz": 28.8, "highest_NQR_line_MHz": 5.84}, "Co4": {"Vzz_1e21_V_per_m2": -4.66, "asymmetry": 0.71, "Vzz_axis": "at 49° to its shortest bond (to Co)", "isotope": "59Co", "quadrupole_coupling_size_MHz": 47.3, "highest_NQR_line_MHz": 9.59}}}, "ground_state": {"method": "r²SCAN", "program": "dft", "energy_above_hull_meV_per_atom": 12, "magnetic_order": "ferromagnetic"}, "notes_on_the_results": {"notes": ["At Co2, a coarser mesh of k-points changes the gradient by 9%.", "By Löwdin's projections, Co1's d orbitals hold 7.81 electrons, and dxy + dx²−y² − (dxz + dyz)/2 − dz² is +0.16, with z along the axis of Vzz; Co3's d orbitals hold 7.82 electrons, and dxy + dx²−y² − (dxz + dyz)/2 − dz² is −0.04, with z along the axis of Vzz; Co4's d orbitals hold 7.83 electrons, and dxy + dx²−y² − (dxz + dyz)/2 − dz² is +0.08, with z along the axis of Vzz. These counts move charge from anions to cations, so they compare only between sites with like neighbours, and to about 0.03 electron. A positive imbalance makes Vzz more positive, but uneven p orbitals, which aren't counted, often outweigh it.", "At Mg1, Mg2, Mg3 and Hf, a coarser mesh of k-points may change the gradient by up to a quarter, or by 0.04 × 10²¹ V/m² where it is small."]}, "run_times": {"this_property": ["r²SCAN single point with electric field gradients, 2 runs (12 atoms, spin-polarised): 78 s (500 k-points) and 3.3 min (1,323 k-points) on 16 vCPUs (Intel Xeon).", "r²SCAN single point (12 atoms, 500 k-points, spin-polarised): 80 s on 16 vCPUs (Intel Xeon).", "Together these used 94 vCPU-minutes."]}}